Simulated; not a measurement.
{"formula": "Rb2Pb2Te2S", "space_group": "C2/m", "property": "spin–orbit splittings at the band edges", "method": {"name": "r²SCAN with spin–orbit coupling", "program": "dft", "known_error": "In our tests on 11 semiconductors with no atom heavier than tellurium, r²SCAN's split-off energies were typically 5% under the measured ones (in Carrier and Wei, arXiv:cond-mat/0403409), while its gaps are usually too narrow, and its spin splittings have had only one test against measurement (Sakano et al., arXiv:1205.3005)."}, "notes": ["The bands, and so the gap, were made self-consistent with spin–orbit coupling, with no atom moved.", "The crystal has an inversion, which with time reversal keeps every level twofold, so no band's spins are split.", "The ground state's gap with the coupling is from another run, whose band edges were sought in another way.", "Coordinates of k are in the reciprocal axes of the conventional cell.", "The remaining notes are on the crystal's structure and ground state.", "Without spin–orbit coupling, the gap in r²SCAN+rVV10 of a compound of Pb, Bi or Po can be far wider than the real one, as it is in PbTe and Bi₂Te₃.", "With spin–orbit coupling a gap in r²SCAN+rVV10 is usually too narrow, so it needn't be nearer the real one than the gap without."], "structure": {"cell": {"a": 16.154, "b": 4.927, "c": 8.149, "beta": 120.2}, "sites": [["Rb", "4i", 0.4619, 0, 0.6957], ["Pb", "4i", 0.1909, 0, 0.1064], ["Te", "4i", 0.1631, 0, 0.7063], ["S", "2a", 0, 0, 0]], "relaxed_in": "r²SCAN+rVV10", "starting_structure": "a calculated one from the Alexandria database"}, "values": {"r²SCAN_gap_without_the_coupling_eV": 1.28, "r²SCAN_gap_with_the_coupling_eV": 0.74, "valence_top_at": "near k = (0.99, 0.14, 0)", "conduction_bottom_at": "zone-boundary point k = (1, 0, −0.5)", "valence_spin_splitting_meV": 0, "valence_spin_splitting_coefficient_α_eV_Å": 0, "conduction_spin_splitting_meV": 0, "conduction_spin_splitting_coefficient_α_eV_Å": 0}, "ground_state": {"method": "r²SCAN+rVV10", "program": "dft", "energy_above_hull_meV_per_atom": 71, "magnetic_order": "none"}, "notes_on_the_results": {"notes": ["Without the coupling, the conduction edge at the zone-boundary point k = (1, 0, −0.5) has three levels within 691 meV. With it, the second pair of levels there lies 1.06 eV higher than the first, and the third 1.49 eV higher. The closest fit to one threefold level has a split-off energy of 1.17 eV. That doesn't count as a value, since levels so far apart may be unrelated, and fit by chance.", "Without the coupling, the valence edge isn't a threefold level that lies clear of the other bands, so it gets no split-off energy."]}, "run_times": {"this_property": ["r²SCAN single point, 2 runs (7 atoms): 16 s (45 k-points) and 23 s (135 k-points) on 4 vCPUs (Intel Xeon).", "r²SCAN single point with band energies, 3 runs (7 atoms, 45 k-points): from 14 s (bands at 11 k-points) to 37 s (bands at 87 k-points) on 4 vCPUs (Intel Xeon), summing to 76 s.", "r²SCAN+SOC single point with band energies (7 atoms, 45 k-points, with a search for the band edges over many further k-points): 13 s on 16 vCPUs (Intel Xeon).", "Together these used 11 vCPU-minutes."]}}